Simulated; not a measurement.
{"formula": "Rb3Au2TlSb2", "space_group": "Pm", "property": "band gap", "method": {"name": "HSE06, without phonons or spin–orbit coupling, but for the values that name the coupling", "program": "dft", "known_error": "In our tests on 27 semiconductors to which it gave under 1 eV, HSE06 missed the measured gap by 0.2 eV on average."}, "notes": ["The change that spin–orbit coupling makes to the gap is from HSE06 made self-consistent with it.", "In our tests on 16 gaps under 4 eV, HSE06 with the coupling was 0.2 eV narrower than measured on average, and it can be 1 eV narrower in an ionic crystal.", "Coordinates of k are in the reciprocal axes of the conventional cell."], "values": {"band_gap_eV": 0.34, "gap_type": "indirect", "valence_top_at": "zone-boundary point k = (0.5, 0.5, −0.5)", "conduction_bottom_at": "Γ", "least_direct_gap_eV": 1.14, "least_direct_gap_at": "Γ", "band_gap_with_spin_orbit_eV": 0.25, "least_direct_gap_with_spin_orbit_eV": 1.05}, "structure": {"cell": {"a": 6.277, "b": 6.764, "c": 6.924, "beta": 110.29}, "sites": [["Rb", "1a", 0, 0, 0], ["Rb", "1a", 0.3733, 0, 0.6933], ["Rb", "1b", 0.0443, 0.5, 0.3027], ["Au", "2c", 0.5138, 0.2663, 0.1763], ["Tl", "1b", 0.6845, 0.5, 0.6156], ["Sb", "1a", 0.7734, 0, 0.4279], ["Sb", "1b", 0.269, 0.5, 0.8694]], "relaxed_in": "r²SCAN+rVV10", "starting_structure": "a calculated one from the Open Quantum Materials Database"}, "ground_state": {"method": "r²SCAN+rVV10", "program": "dft", "energy_above_hull_meV_per_atom": 42, "band_gap_eV": 0.25, "band_gap_with_spin_orbit_eV": 0.16, "magnetic_order": "none"}, "run_times": {"this_property": ["HSE06 single point with band energies, 2 runs (8 atoms): 15 s (20 k-points, bands at 1 k-point) and 54 s (48 k-points, bands at 5 k-points) on 16 vCPUs (Intel Xeon).", "HSE06+SOC single point with band energies (8 atoms, 20 k-points, bands at 1 k-point): 77 s on 16 vCPUs (Intel Xeon).", "Together these used 39 vCPU-minutes."]}}